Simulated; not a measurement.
{"formula": "K4Au6S5", "space_group": "P-62c", "property": "relaxed structure and formation energy", "method": {"name": "r²SCAN+rVV10", "program": "our DFT code"}, "notes": ["A learned potential took the relaxation's first steps, and DFT finished it. No distortion of lower symmetry was looked for, except any that an order of spins or orbitals brings, so the crystal may be unstable against one.", "The values with spin–orbit coupling rest on a further run, with no atom moved. All the others leave it out. In our tests on six compounds, our DFT code and VASP differed by 0.01 eV per atom on average in the coupling's effect on the formation energy.", "The hull is built from a list of measured and predicted phases of these elements, in the same method. Most of those were relaxed by a learned potential and then loosely by DFT, which in a few left the potential's cell as it was.", "In our tests the cohesive energies of 22 transition metals missed by 0.4 eV per atom on average, and a compound carries its elements' errors in proportion.", "A label such as K1 counts that element's sites, in the structure's order.", "The formation energy is relative to bcc K, fcc Au and orthorhombic S₈.", "The gap in r²SCAN+rVV10 is typically 20 to 30% too narrow, by our tests.", "With spin–orbit coupling a gap in r²SCAN+rVV10 is usually too narrow, so it needn't be nearer the real one than the gap without."], "caution": "Some of these results are doubtful; see the notes after them.", "values": {"formation_energy_eV_per_atom": -0.705, "energy_above_hull_meV_per_atom": 0, "cohesive_energy_eV_per_atom": 3.5, "band_gap_eV": 1.71, "gap_is_direct": true, "least_direct_gap_eV": 1.71, "density_g_per_cm3": 6.42, "volume_Å3_per_atom": 25.82, "magnetic_order": "none", "formation_energy_with_spin_orbit_eV_per_atom": -0.692, "band_gap_with_spin_orbit_eV": 1.6, "least_direct_gap_with_spin_orbit_eV": 1.6, "dimensions_of_bonding": 3, "is_polar": false, "nearest_neighbours_Å": {"Au–S": 2.31, "K–S": 3.14}, "neighbours": {"K1": "6 S at 3.37 Å [distorted KS₆ trigonal prism]", "K2": "5 S at 3.14 to 3.65 Å and 4 Au (2 at 3.40 and 2 at 3.45 Å)", "Au": "2 S at 2.31 and 2.33 Å (170° apart)", "S1": "3 Au at 2.33 Å and 3 K at 3.14 Å [SAu₃K₃ octahedron, angles 86 to 97°]", "S2": "2 Au at 2.31 Å (90° apart) and 5 K at 3.15 to 3.65 Å"}, "shortest_distances_of_other_pairs_Å": {"Au–Au": 3.17}, "lowest_mixture_of_other_formulas": [{"formula": "KAuS", "space_group": "Cmcm", "share_of_atoms": 0.6, "formation_energy_eV_per_atom": -0.842, "structure_is_from": "the Materials Project"}, {"formula": "KAu3S2", "space_group": "P2_1/m", "share_of_atoms": 0.4, "formation_energy_eV_per_atom": -0.466, "structure_is_from": "our own calculations"}], "energy_above_that_mixture_meV_per_atom": -13}, "measured": ["Measured at an unlisted temperature: a = 9.631 Å and c = 9.856 Å (Klepp and Bronger, Journal of the Less Common Metals, 1988; COD 1510580). The relaxed volume is 2.2% smaller. In the measured cell, the relaxed fractional coordinates put every atom within 0.06 Å of its measured place.", "Measured: volume 26.39 Å³/atom (diffraction)."], "structure": {"cell": {"a": 9.542, "c": 9.824}, "sites": [["K", "2a", 0, 0, 0], ["K", "6h", 0.0653, 0.4188, 0.25], ["Au", "12i", 0.1636, 0.717, 0.584], ["S", "4f", "1/3", "2/3", 0.0526], ["S", "6h", 0.2538, 0.2261, 0.25]], "relaxed_in": "r²SCAN+rVV10", "before_relaxation": {"source": "a measured one from the Crystallography Open Database", "space_group": "P-62c", "cell": {"a": 9.631, "c": 9.856}, "sites": [["K", "2a", 0, 0, 0], ["K", "6h", 0.069, 0.416, 0.25], ["Au", "12i", 0.1673, 0.716, 0.588], ["S", "4f", "1/3", "2/3", 0.051], ["S", "6h", 0.258, 0.225, 0.25]]}}, "notes_on_the_results": {"notes": ["Learned potentials relaxed some other structures of this formula and put them higher, and DFT didn't calculate them, so one may still be lower. The nearest is in space group P31m, and is estimated to lie about 25 meV per atom higher.", "The relaxed crystal is itself among the listed phases, one from the Materials Project, and the Materials Project or the COD lists a sample in its space group.", "No moments survive from a start with parallel spins.", "The band gap is direct, at Γ.", "Its band edges weren't searched for again with spin–orbit coupling, so its gap with that may be too wide."], "on_the_method": {"known_error": "On compounds with a large volume per atom in our tests, it missed measured formation enthalpies by 0.06 eV per atom and volumes by 1.7% on average. Its competing phases and elements may have used any of our builds. Put on one zero, their energies agreed within 0.13 meV per atom in nine of ten, but about one magnetic run in fifty ended in another state."}}, "run_times": {"relaxation_and_ground_state": ["Our DFT code, r²SCAN+rVV10 single point, 2 runs (30 atoms): 9 s (2×2×2 k-mesh) and 53 s (3×3×3 k-mesh, spin-polarised) on 4 vCPUs.", "Our DFT code, r²SCAN+rVV10 single point (30 atoms, 4×4×4 k-mesh): 3 s on one H100 GPU.", "Our DFT code, r²SCAN+rVV10 relaxation (30 atoms, 3×3×3 k-mesh, 5 steps): 37 s on 16 vCPUs (Intel Xeon).", "Our DFT code, r²SCAN+rVV10 single point with band energies (30 atoms, 3×3×3 k-mesh, bands at 39 k-points): 23 s on 16 vCPUs (AMD EPYC).", "Our DFT code, r²SCAN+rVV10 single point with band energies (30 atoms, 3×3×3 k-mesh, bands at 3 k-points): 29 s on 4 vCPUs (Intel Xeon 6975P-C).", "Our DFT code, r²SCAN+rVV10+SOC single point with band energies (30 atoms, 2×2×2 k-mesh, bands at 11 k-points): 45 s on 16 vCPUs (AMD EPYC).", "Together these used 34 vCPU-minutes and 3 s of an H100."]}}